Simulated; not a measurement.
{"material": "amorphous SiO₂/largely crystalline HfO₂ with an oxide layer of 50% Ag and 50% Ge", "family": "dipole layers between amorphous silica and largely crystalline hafnia", "design": {"dopant": "Ag", "codopant": "Ge", "share": 50}, "added_cations_1e14_per_cm2": {"Ag": 3.63, "Ge": 3.63}, "method": "Learned potentials made this structure. NEP89 quenched the two films, and PET-MAD relaxed them, and then, with every mass set to 25 u, melted the middle of the stack at 5000 K, held it at 3200 K for 4.5 ps, cooled it to 1400 K in 9 ps and then to 100 K, and relaxed it. r²SCAN at 500 eV (PAW, Γ point, dipole correction) then relaxed it for up to 12 steps, towards 0.12 eV/Å. Atoms tagged 0 stayed where the potentials put them, and those tagged 2 moved as one body. The undoped stacks' and crystalline oxides' values were calculated beforehand in the DFT code, with the same PAW files. A threshold shift is the vacuum step of a blank, which is the same stack with a layer of HfO₂, less this stack's.", "check_against_measurements": "This method missed its check: for six elements, differences between mean shifts were 0.32 V off, where 0.25 was allowed and predicting no change gives 0.44. That supports a large change's direction, and not its size. The other quantities are unchecked. No measured shift was compared for Ag. No measured shift was compared for Ge.", "limits": "There is no silicon channel, gate metal or fixed charge, and the layer was put at the interface by hand. The potentials have no explicit long-range electrostatics. PET-MAD's energies favour large dipoles more than r²SCAN's do, so it probably exaggerates differences between layers. The slab's free faces can set its gap. The melt's height is fixed by an assumed volume for each oxide, which the added thickness mostly repeats.", "note": "This is one small glass. Its step scatters from glass to glass by 0.6 to 1.2 V, depending on the layer, so only the mean of many is a prediction. A state's shares are as the DFT code divides it among the atoms, and another division would give other shares.", "zero_of_the_shifts": "The blank only adds HfO₂ to HfO₂, which should shift nothing, yet its vacuum step lies 0.26 ± 0.05 V from that of the stack with no layer, for an unknown cause. So the zero of these shifts is unsure by about that much, and those from the blank were mostly more negative than the measured ones.", "threshold_shift_of_all_cells_V": {"mean": -0.768, "standard_error": 0.079, "cells": 123, "mean_from_the_stack_with_no_layer": -0.512}, "r2SCAN": {"vacuum_step_hafnia_less_silica_eV": -0.557, "slab_gap_eV": 2.659, "highest_filled_state_shares": {"O": 0.41, "Si": 0.0, "Hf": 0.02, "Ge": 0.01, "Ag": 0.56}, "lowest_empty_state_shares": {"O": 0.43, "Si": 0.0, "Hf": 0.13, "Ge": 0.02, "Ag": 0.43}, "threshold_shift_V": -0.217, "largest_force_left_eV_per_angstrom": 0.319, "dopants": {"Ag": {"effective_coordination_number": 3.62, "oxygen_bond_angstrom": 2.379, "share_of_its_oxygens_on_Si": 0.2, "share_of_its_oxygens_on_Hf": 0.87}, "Ge": {"effective_coordination_number": 3.97, "oxygen_bond_angstrom": 1.75, "share_of_its_oxygens_on_Si": 0.07, "share_of_its_oxygens_on_Hf": 0.87}}, "Si_O_Si_bridges": 46, "oxygens_on_one_Si": 4, "O_O_bonds": 0}, "structure_from_the_learned_potentials": {"cell_angstrom": [10.5, 10.5, 29.0], "elements": "O O O O O O Si O O O O Si O Si O O O O O O Si Si O O O Si O O Si Si O O Si O O O Si Si O O O Si O Si O Si O O O O O Si Si Si O O Si Si O Si O Si O Si O O O Si O O O Si O O O Hf O O O Hf Hf Hf O O O Hf Hf O O O O O O O O O O O Hf O O Hf O Hf O Hf O O Hf Hf O O Hf O O Hf Hf Hf O O O O O Hf Hf Hf O O O O O O Hf O O O Hf Hf O O Hf Hf O O O Ge Ag O Ag O O O Ge O O Ge O Ge O Ag O Ag", "tags": "100011010110110101000100011010111101001101001011100110001101101100100010121122221211212212122221111112212112212121122112222121111212211211122212111111111111111111", "positions_angstrom": [[0.26, 5.48, 12.617], [0.661, 9.747, 8.225], [6.392, 0.08, 5.961], [7.056, 6.276, 7.85], [9.166, 1.146, 11.687], [6.622, 4.473, 9.791], [3.548, 4.322, 8.472], [0.897, 0.27, 12.95], [1.014, 5.761, 5.602], [2.313, 8.704, 10.194], [1.579, 0.174, 17.409], [2.032, 4.522, 5.901], [3.784, 7.028, 11.626], [6.462, 9.589, 9.993], [0.21, 8.219, 6.107], [8.637, 2.208, 9.519], [8.786, 9.761, 6.95], [3.651, 5.4, 9.647], [6.623, 9.384, 8.375], [3.448, 2.837, 9.12], [7.683, 5.137, 8.781], [3.616, 8.586, 11.189], [4.848, 4.446, 7.503], [6.923, 8.059, 6.025], [3.56, 4.6, 5.25], [10.318, 6.043, 9.551], [5.085, 4.681, 11.831], [0.083, 6.417, 8.014], [1.672, 10.01, 9.466], [8.781, 2.547, 7.975], [7.612, 8.92, 10.957], [2.549, 4.65, 11.917], [1.825, 9.468, 13.369], [3.202, 9.484, 12.484], [0.452, 0.403, 5.847], [0.688, 2.789, 11.961], [10.4, 6.648, 6.404], [6.131, 1.59, 6.528], [0.586, 4.69, 10.081], [9.049, 7.554, 12.614], [1.228, 3.154, 5.452], [0.992, 4.334, 11.614], [7.602, 1.926, 7.087], [0.953, 1.858, 6.414], [0.239, 7.189, 10.622], [5.069, 4.354, 5.896], [8.742, 5.855, 9.771], [5.002, 9.086, 10.497], [7.041, 2.739, 11.669], [2.431, 1.623, 7.023], [10.278, 2.245, 7.468], [0.282, 1.202, 11.768], [7.885, 1.652, 10.833], [3.51, 1.493, 8.215], [5.62, 2.829, 5.576], [5.017, 1.381, 7.681], [7.915, 8.789, 12.555], [6.6, 4.268, 11.414], [8.871, 6.285, 5.917], [3.795, 5.461, 11.257], [0.897, 0.57, 10.412], [7.275, 6.494, 6.259], [6.696, 8.014, 13.276], [0.057, 7.099, 12.227], [2.263, 4.556, 7.513], [8.531, 4.134, 7.843], [6.723, 0.649, 10.331], [10.399, 9.663, 6.78], [6.222, 5.468, 5.504], [3.064, 0.186, 9.024], [1.076, 8.053, 13.002], [7.186, 9.444, 6.84], [7.372, 0.966, 20.12], [3.949, 10.095, 23.738], [6.221, 0.778, 17.856], [9.239, 1.15, 19.386], [9.186, 2.448, 21.737], [7.446, 7.655, 23.693], [7.452, 10.098, 23.741], [5.697, 3.696, 23.321], [8.508, 7.808, 19.407], [7.448, 1.038, 22.216], [3.887, 7.637, 14.842], [2.614, 2.448, 18.797], [3.947, 2.402, 23.688], [3.474, 3.704, 17.319], [3.952, 6.282, 22.215], [9.199, 10.418, 21.927], [9.761, 1.817, 14.928], [3.946, 4.845, 23.746], [0.616, 1.052, 20.138], [2.192, 2.442, 21.735], [0.452, 4.842, 23.75], [9.194, 7.696, 21.735], [5.701, 10.419, 21.923], [9.338, 9.627, 18.928], [9.511, 9.651, 15.944], [3.465, 5.054, 15.813], [2.064, 7.072, 19.284], [10.306, 3.198, 18.934], [1.608, 3.252, 16.307], [5.701, 8.947, 23.313], [5.694, 2.446, 21.732], [5.643, 6.446, 18.889], [7.447, 4.847, 23.75], [10.182, 2.842, 16.618], [4.75, 7.226, 17.218], [0.442, 2.4, 23.691], [9.196, 3.697, 23.325], [5.647, 10.281, 19.403], [5.7, 5.166, 21.931], [5.145, 4.62, 18.294], [7.449, 6.285, 22.22], [3.964, 9.58, 18.376], [4.68, 2.463, 16.317], [2.202, 8.944, 23.313], [0.452, 6.279, 22.218], [7.49, 6.326, 13.859], [1.884, 7.792, 17.268], [2.208, 7.691, 21.728], [7.441, 2.404, 23.693], [3.956, 7.653, 23.686], [9.2, 5.17, 21.938], [2.351, 0.229, 19.261], [3.948, 1.033, 22.213], [3.447, 8.892, 16.364], [1.349, 8.966, 19.427], [3.946, 6.673, 19.987], [4.084, 0.828, 20.18], [0.457, 7.65, 23.685], [7.141, 1.126, 15.237], [2.2, 5.164, 21.928], [9.2, 8.949, 23.318], [8.985, 6.667, 15.128], [6.665, 8.54, 19.321], [0.45, 10.091, 23.744], [0.275, 9.153, 17.4], [1.5, 3.7, 19.836], [0.568, 6.043, 20.136], [2.197, 10.416, 21.924], [0.448, 1.032, 22.218], [2.198, 3.696, 23.321], [4.644, 10.313, 15.66], [5.701, 7.695, 21.728], [6.138, 5.683, 15.097], [8.853, 6.23, 16.786], [2.409, 1.343, 15.373], [2.331, 4.995, 18.596], [1.552, 5.006, 14.614], [2.035, 9.579, 14.953], [8.409, 10.023, 13.437], [7.418, 6.154, 20.118], [4.631, 6.321, 15.655], [9.855, 7.25, 17.883], [9.12, 1.432, 17.506], [5.706, 1.051, 16.218], [9.19, 4.534, 16.75], [8.723, 0.388, 14.98], [7.46, 6.721, 17.709], [8.67, 4.467, 19.536], [7.593, 5.133, 12.317], [5.988, 3.112, 19.618]]}, "structure_after_r2SCAN": {"cell_angstrom": [10.5, 10.5, 29.0], "elements": "O O O O O O Si O O O O Si O Si O O O O O O Si Si O O O Si O O Si Si O O Si O O O Si Si O O O Si O Si O Si O O O O O Si Si Si O O Si Si O Si O Si O Si O O O Si O O O Si O O O Hf O O O Hf Hf Hf O O O Hf Hf O O O O O O O O O O O Hf O O Hf O Hf O Hf O O Hf Hf O O Hf O O Hf Hf Hf O O O O O Hf Hf Hf O O O O O O Hf O O O Hf Hf O O Hf Hf O O O Ge Ag O Ag O O O Ge O O Ge O Ge O Ag O Ag", "tags": "100011010110110101000100011010111101001101001011100110001101101100100010121122221211212212122221111112212112212121122112222121111212211211122212111111111111111111", "positions_angstrom": [[0.159, 5.41, 12.584], [0.661, 9.747, 8.225], [6.392, 0.08, 5.961], [7.056, 6.276, 7.85], [9.144, 1.065, 11.684], [6.608, 4.43, 9.746], [3.548, 4.322, 8.472], [0.859, 0.213, 12.947], [1.014, 5.761, 5.602], [2.278, 8.67, 10.162], [0.834, -0.289, 17.404], [2.032, 4.522, 5.901], [3.744, 6.974, 11.621], [6.417, 9.489, 9.989], [0.21, 8.219, 6.107], [8.605, 2.147, 9.506], [8.786, 9.761, 6.95], [3.628, 5.41, 9.63], [6.623, 9.384, 8.375], [3.448, 2.837, 9.12], [7.683, 5.137, 8.781], [3.564, 8.52, 11.175], [4.848, 4.446, 7.503], [6.923, 8.059, 6.025], [3.56, 4.6, 5.25], [10.302, 6.02, 9.548], [5.033, 4.607, 11.774], [0.083, 6.417, 8.014], [1.672, 10.003, 9.462], [8.781, 2.547, 7.975], [7.484, 8.666, 10.914], [2.499, 4.598, 11.88], [1.729, 9.356, 13.324], [3.13, 9.388, 12.484], [0.452, 0.403, 5.847], [0.625, 2.749, 11.965], [10.4, 6.648, 6.404], [6.131, 1.59, 6.528], [0.556, 4.664, 10.072], [8.916, 7.405, 12.69], [1.228, 3.154, 5.452], [0.938, 4.299, 11.624], [7.602, 1.926, 7.087], [0.953, 1.858, 6.414], [0.152, 7.18, 10.625], [5.069, 4.354, 5.896], [8.724, 5.844, 9.774], [4.929, 9.044, 10.463], [6.98, 2.651, 11.616], [2.431, 1.623, 7.023], [10.278, 2.245, 7.468], [0.254, 1.162, 11.767], [7.868, 1.568, 10.827], [3.51, 1.493, 8.215], [5.62, 2.829, 5.576], [5.017, 1.381, 7.681], [7.721, 8.563, 12.522], [6.54, 4.176, 11.355], [8.871, 6.285, 5.917], [3.739, 5.411, 11.246], [0.9, 0.554, 10.414], [7.275, 6.494, 6.259], [6.513, 7.782, 13.256], [-0.079, 7.003, 12.219], [2.263, 4.556, 7.513], [8.531, 4.134, 7.843], [6.744, 0.512, 10.384], [10.399, 9.663, 6.78], [6.222, 5.468, 5.504], [3.064, 0.186, 9.024], [0.93, 7.993, 12.954], [7.186, 9.444, 6.84], [6.785, 0.305, 20.104], [3.345, 9.435, 23.698], [5.615, 0.368, 17.898], [8.641, 0.538, 19.365], [8.581, 1.788, 21.696], [6.841, 6.994, 23.652], [6.847, 9.437, 23.701], [5.092, 3.036, 23.28], [7.886, 7.257, 19.388], [6.844, 0.377, 22.175], [3.327, 7.013, 14.757], [2.075, 1.914, 18.801], [3.343, 1.742, 23.648], [2.931, 3.126, 17.237], [3.347, 5.622, 22.174], [8.594, 9.758, 21.887], [9.32, 1.393, 14.992], [3.342, 4.185, 23.706], [0.005, 0.382, 20.106], [1.587, 1.782, 21.695], [-0.152, 4.182, 23.71], [8.589, 7.036, 21.695], [5.096, 9.759, 21.883], [8.726, 9.037, 18.855], [8.958, 9.156, 15.865], [3.14, 4.423, 15.686], [1.468, 6.459, 19.216], [9.786, 2.632, 18.968], [1.01, 2.899, 16.393], [5.097, 8.287, 23.273], [5.09, 1.785, 21.692], [5.059, 5.891, 18.857], [6.842, 4.186, 23.71], [9.623, 2.364, 16.719], [4.242, 6.639, 17.132], [-0.162, 1.74, 23.651], [8.591, 3.036, 23.285], [5.054, 9.738, 19.357], [5.096, 4.506, 21.89], [4.604, 4.059, 18.22], [6.844, 5.625, 22.18], [3.366, 9.04, 18.277], [4.006, 1.731, 16.233], [1.598, 8.284, 23.273], [-0.152, 5.619, 22.178], [7.253, 6.086, 13.863], [1.305, 7.252, 17.076], [1.603, 7.031, 21.688], [6.837, 1.743, 23.653], [3.351, 6.992, 23.646], [8.596, 4.509, 21.898], [1.736, -0.32, 19.195], [3.344, 0.373, 22.173], [3.054, 8.348, 16.3], [0.79, 8.354, 19.301], [3.346, 6.088, 19.924], [3.473, 0.205, 20.145], [-0.147, 6.99, 23.645], [6.663, 0.736, 15.251], [1.596, 4.504, 21.888], [8.595, 8.288, 23.278], [8.725, 6.169, 15.215], [6.025, 7.969, 19.3], [-0.154, 9.431, 23.704], [-0.31, 8.597, 17.347], [0.971, 3.214, 19.812], [0.06, 5.326, 20.108], [1.592, 9.756, 21.884], [-0.157, 0.372, 22.178], [1.594, 3.035, 23.28], [4.547, 9.476, 15.722], [5.097, 7.034, 21.688], [5.807, 5.376, 14.945], [8.343, 5.686, 16.84], [1.679, 1.064, 15.343], [1.798, 4.459, 18.495], [1.013, 5.456, 15.327], [1.882, 9.357, 14.92], [8.1, 9.891, 13.315], [6.817, 5.561, 20.063], [4.223, 5.759, 15.542], [9.362, 6.639, 17.981], [8.504, 0.92, 17.515], [5.223, 0.474, 16.201], [8.486, 3.969, 16.822], [8.25, 0.006, 14.989], [6.924, 6.279, 17.663], [7.992, 3.776, 19.516], [7.535, 5.036, 12.257], [5.286, 2.535, 19.61]]}, "run_times": ["melt and quench of 2 cells with the learned potential PET-MAD, 64 runs (162 atoms): 2,078 to 6,622 s each on 4 vCPUs (AMD EPYC, Intel Xeon).", "r²SCAN relaxation, 127 runs (162 atoms): 109 to 910 s each on 16 vCPUs (AMD EPYC, Intel Xeon).", "HSE06 single point, 3 runs (162 atoms): 580 to 706 s each on 16 vCPUs (AMD EPYC)."]}